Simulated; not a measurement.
{"formula": "CeCd", "space_group": "P4/mmm", "property": "surface energy and work function", "of": {"face": "(0 0 1)", "terminations": ["Cd, with Ce at 2.02 Å beneath it as cut", "Ce, with Cd at 2.02 Å beneath it as cut"]}, "method": {"name": "r²SCAN on a slab", "program": "dft", "known_error": "In our r²SCAN tests on four faces of Fe and Ni, work functions were 0.25 to 1.0 eV too low, and Fe's mean surface energy matched measurement; other magnets' are untested."}, "notes": ["The slab was started in the crystal's magnetic order, and no other was tried at the face.", "Its f electrons can settle in other orbitals than the crystal's, which isn't checked directly. In our tests that moved a metal's surface energy by about 0.1 J/m², and made an oxide's far too high.", "The surface stress is rough: in our test on one face of a metal, it went from 0.8 to 1.9 N/m with the mesh and the thickness.", "The moments are sizes, for each element's outermost atoms, however deep those lie. Each is within a sphere whose radius is about 0.4 of its atom's shortest bond, so a change in that bond at the face changes the value by that alone.", "The cut breaks 27.6 Ce–Cd (3.37 Å) bonds per nm², for the two new faces together.", "The slab's two sides differ, so its energy and stress are their means, and any pair of numbers is in the order of the terminations.", "The slab is bare and stoichiometric. A learned potential (PET-OMat) chose its cut and starting positions, from which r²SCAN relaxed it, with its middle held. A reconstruction may have been missed, and no other thickness was tried.", "The remaining notes are on the crystal's structure and ground state.", "r²SCAN leaves the 4f electron of trivalent Ce at the Fermi level, which can make an insulator a metal. A partly filled 4f shell has several states in r²SCAN, and a calculation can end in one that is up to 0.1 eV per atom above the lowest.", "r²SCAN can give a metal moments that are too large, or that the real one lacks, and can choose the wrong order."], "caution": "Some of these results are doubtful; see the notes after them.", "structure": {"cell": {"a": 3.805, "c": 4.045}, "sites": [["Ce", "1a", 0, 0, 0], ["Cd", "1d", 0.5, 0.5, 0.5]], "relaxed_in": "r²SCAN", "starting_structure": "a measured one from the Crystallography Open Database", "slab": {"atoms": 8, "thickness_A": 16.2, "surface_cell": {"a": 3.81, "b": 3.81, "gamma": 90.0}}}, "values": {"mean_surface_energy_J_per_m2": 0.96, "work_function_eV": [3.85, 3.0], "mean_tensile_surface_stress_averaged_over_directions_N_per_m": 0.8, "outer_atoms_move_out_from_slab_middle_A": [{"Cd": -0.06}, {"Ce": -0.1}], "moment_within_spheres_of_topmost_atoms_μB": [{"Ce": 1.21}, {"Ce": 1.44}], "their_moment_within_spheres_in_the_crystal_μB": [{"Ce": 1.22}, {"Ce": 1.22}]}, "ground_state": {"method": "r²SCAN", "program": "dft", "energy_above_hull_meV_per_atom": 12, "magnetic_order": "antiferromagnetic"}, "notes_on_the_results": {"notes": ["Those differ slightly, which adds to the error of any difference between the runs, and can by itself fail a check.", "The remaining notes are on the crystal's structure and ground state.", "The crystal's relaxation began in space group Pm-3m with 2 atoms in the primitive cell, and didn't keep that symmetry."]}, "run_times": {"this_property": ["The learned potential PET-OMat, first guess at the structure, which DFT may not use (4 atoms): 7 s on 4 vCPUs (AMD EPYC).", "The learned potential PET-OMat, screening and relaxations of candidate slabs, 3 runs (at most 96 atoms): from 32 s (1 face) to 3.4 min (12 faces) on 16 vCPUs (AMD EPYC), summing to 4.8 min.", "r²SCAN relaxation in a fixed cell (40 atoms, 25 k-points, spin-polarised, cell with vacuum, 13 steps): 36 min on 16 vCPUs (Intel Xeon).", "r²SCAN single point (40 atoms, 49 k-points, spin-polarised, cell with vacuum): 20 min on 16 vCPUs (Intel Xeon).", "r²SCAN single point (4 atoms, 2,058 k-points, spin-polarised): 9.7 min on 4 vCPUs (Intel Xeon).", "r²SCAN relaxation in a fixed cell, 2 runs (spin-polarised, cell with vacuum): 4.1 min (8 atoms, 100 k-points, 3 steps) and 19 min (32 atoms, 25 k-points, 7 steps) on 16 vCPUs (Intel Xeon).", "r²SCAN single point, 2 runs (spin-polarised): 71 s (4 atoms, 2,025 k-points) and 20 min (8 atoms, 225 k-points, cell with vacuum) on 4 vCPUs (Intel Xeon).", "r²SCAN single point (32 atoms, 56 k-points, spin-polarised, cell with vacuum): 1.8 h on 32 vCPUs (Intel Xeon).", "r²SCAN single point (8 atoms, 1,008 k-points, spin-polarised): 69 s on 16 vCPUs (Intel Xeon).", "r²SCAN single point, with its SCF unconverged (32 atoms, 56 k-points, spin-polarised, cell with vacuum): 59 min on 16 vCPUs (Intel Xeon).", "Together these used 98 vCPU-hours.", "These runs were for 3 cuts of its faces together."]}}